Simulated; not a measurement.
{"material": "P6₃/mmc Mg(10-10) on P4₂/mnm RuO₂(110)", "family": "joints between two conductors", "design": {"substrate": "RuO2", "film": "Mg", "fit": 1}, "method": "One abrupt interface between two stoichiometric slabs in vacuum, at 0 K, with the film strained to the substrate. Each crystal was relaxed beforehand in r²SCAN+rVV10 in VASP. The learned potential PET-MAD ranked its faces and endings, and with D3 chose the arrangement, and but for a ferromagnet set the film's thinning and inner displacements and each slab's far face, which DFT holds as they are. r²SCAN+rVV10 in our DFT code (PAW, 480 eV, dipole correction) relaxed up to 6 Å on each side of the interface, and the same atoms of each slab alone, for up to three pairs of endings. The values are those of the pair with the highest work of separation less what its two cuts cost in the potential.", "check_against_measurements": {"summary": "The works were compared with published values for 30 pairs. The 6 pairs of solid elements, whose values rest on estimated surface energies, were 0.27 J/m² off (root mean square), but the 24 of a metal on a carbide, nitride or boride, mostly measured as liquid drops and then raised by 28% (the median by which the solid metals' calculated surface energies exceed their liquids' measured surface tensions), were 1.3 J/m² too high on average, and their differences hardly beat predicting none (1.15 against 1.26 J/m²). The work functions of 41 faces, nearly all of elements, were 0.31 eV off, and 0.11 eV too low on average. Works between other compounds, and the distance, are unchecked. About a fifth of the library was added after this comparison: most of its magnets, ordered alloys and semimetals, every crystal of over 24 atoms, and those with Pr, Nd or a noble gas.", "properties": {"work of separation": {"bar": "missed, with an error in a change of 1.18 J/m², against a bar of 0.45 and 1.44 for predicting no change", "least_change_taken_as_resolved": "1.45 J/m²"}, "contact potential": {"bar": "missed, with an error in a change of 0.41 eV, against a bar of 0.30 and 0.82 for predicting no change", "least_change_taken_as_resolved": "0.45 eV"}}}, "warnings": ["Nothing tests whether the two crystals would react, or whether this interface could be grown. Other faces, endings or oxygen contents can give very different values."], "substrate": {"formula": "RuO2", "space_group": "P4_2/mnm", "lattice_lengths_A": [4.469, 4.469, 3.11], "face": "(110)", "cells_in_the_ending": 1, "outer_planes_before_relaxing": "O, Ru₂O₂ at 1.2 Å, O at 2.5 Å", "bare_work_function_eV": 5.49}, "film": {"formula": "Mg", "space_group": "P6_3/mmc", "lattice_lengths_A": [3.142, 3.142, 5.236], "face": "(10-10)", "cells_in_the_ending": 1, "outer_planes_before_relaxing": "Mg, Mg at 0.9 Å, Mg at 2.7 Å", "bare_work_function_eV": 3.66}, "fit": "6 cells of Mg(10-10) on 5 of RuO₂(110), with [1-210] along [1-10], in 98.3 Å² and 180 atoms; the film is strained by +0.6% and −1.0% in the plane and +0.1% along its normal", "values": {"work_of_separation_J_per_m2": 3.34, "shortest_distance_across_A": 1.9, "contact_potential_eV": -1.83}, "standard_errors": {}, "definitions": {"work_of_separation_J_per_m2": "The energy to part the interface into two relaxed slabs, with the film still strained.", "shortest_distance_across_A": "The shortest distance between an atom of the substrate and one of the film.", "contact_potential_eV": "The film's work function less the substrate's, on the bare faces that join."}, "search": ["the learned potential PET-MAD, with D3's dispersion, relaxed 32 placings, and has a work of separation of 3.28 J/m² for this one", "RuO₂ ends, before relaxing and in one cell of its face, in O, Ru₂O₂ at 1.2 Å, O at 2.5 Å", "Mg ends, before relaxing and in one cell of its face, in Mg, Mg at 0.9 Å, Mg at 2.7 Å"], "other_endings": [], "bonding": "shortest distance across 1.90 Å (Mg–O, the film's atom first); contacts within 1.17 times their covalent radii and 0.7 Å of both atoms' shortest: Mg–O 21.4 per nm² at 1.90–2.21 Å, Mg–Ru 8.1 per nm² at 2.65–3.17 Å", "structure": {"cell_A": [[0.0, 6.32, 0.0], [-15.551, 0.0, 0.0], [0.0, 0.0, 38.4]], "symbols": "O Ru Ru O O O O Ru Ru O O O O Ru Ru O O O O Ru Ru O O O O Ru Ru O O O O Ru Ru O O O O Ru Ru O O O O Ru Ru O O O O Ru Ru O O O O Ru Ru O O O O Ru Ru O O O O Ru Ru O O O O Ru Ru O O O O Ru Ru O O O O Ru Ru O O O O Ru Ru O O O O Ru Ru O O O O Ru Ru O O O O Ru Ru O O O O Ru Ru O O O Mg Mg Mg Mg Mg Mg Mg Mg Mg Mg Mg Mg Mg Mg Mg Mg Mg Mg Mg Mg Mg Mg Mg Mg Mg Mg Mg Mg Mg Mg Mg Mg Mg Mg Mg Mg Mg Mg Mg Mg Mg Mg Mg Mg Mg Mg Mg Mg Mg Mg Mg Mg Mg Mg Mg Mg Mg Mg Mg Mg", "substrate_atoms": 120, "positions_from_the_learned_potential_A": [[-12.45, 0.0, 6.94], [-12.44, 3.16, 8.21], [-10.89, 0.0, 8.03], [-10.88, 1.96, 8.07], [-10.88, 4.36, 8.06], [-12.44, 0.0, 9.32], [-12.44, 3.16, 10.08], [-12.44, 0.0, 11.26], [-10.89, 3.16, 11.29], [-10.88, 5.1, 11.28], [-10.88, 1.22, 11.28], [-12.44, 3.16, 12.51], [-12.44, 0.0, 13.21], [-12.44, 3.16, 14.42], [-10.89, 0.0, 14.45], [-10.88, 1.94, 14.45], [-10.88, 4.38, 14.45], [-12.45, 0.0, 15.68], [-12.47, 3.17, 16.33], [-12.44, 0.0, 17.67], [-10.96, 3.16, 17.59], [-10.95, 5.06, 17.65], [-10.95, 1.26, 17.64], [-12.67, 3.16, 19.16], [-9.34, 0.0, 6.94], [-9.33, 3.16, 8.21], [-7.78, 0.0, 8.03], [-7.77, 1.96, 8.07], [-7.77, 4.36, 8.06], [-9.33, 0.0, 9.32], [-9.33, 3.16, 10.08], [-9.33, 0.0, 11.26], [-7.78, 3.16, 11.29], [-7.77, 5.1, 11.28], [-7.77, 1.22, 11.28], [-9.33, 3.16, 12.51], [-9.33, 0.0, 13.21], [-9.33, 3.16, 14.46], [-7.77, 6.32, 14.48], [-7.77, 1.94, 14.46], [-7.78, 4.38, 14.46], [-9.32, 0.0, 15.66], [-9.35, 3.16, 16.43], [-9.45, 0.0, 17.64], [-7.76, 3.16, 17.56], [-7.83, 5.1, 17.79], [-7.82, 1.22, 17.78], [-9.55, 3.15, 19.19], [-6.22, 0.0, 6.94], [-6.22, 3.16, 8.21], [-4.67, 0.0, 8.03], [-4.66, 1.96, 8.07], [-4.66, 4.36, 8.06], [-6.22, 0.0, 9.32], [-6.22, 3.16, 10.08], [-6.22, 0.0, 11.26], [-4.67, 3.16, 11.29], [-4.66, 5.1, 11.28], [-4.66, 1.22, 11.28], [-6.22, 3.16, 12.51], [-6.22, 0.0, 13.21], [-6.22, 3.16, 14.45], [-4.67, 6.32, 14.48], [-4.66, 1.94, 14.46], [-4.66, 4.38, 14.46], [-6.23, 0.0, 15.74], [-6.22, 3.16, 16.4], [-6.22, 0.0, 17.75], [-4.61, 3.16, 17.51], [-4.62, 5.1, 17.69], [-4.62, 1.22, 17.68], [-5.73, 3.16, 19.26], [-3.11, 0.0, 6.94], [-3.11, 3.16, 8.21], [-1.56, 0.0, 8.03], [-1.55, 1.96, 8.07], [-1.55, 4.36, 8.06], [-3.11, 0.0, 9.32], [-3.11, 3.16, 10.08], [-3.11, 0.0, 11.26], [-1.56, 3.16, 11.29], [-1.55, 5.1, 11.28], [-1.55, 1.22, 11.28], [-3.11, 3.16, 12.51], [-3.11, 0.0, 13.21], [-3.1, 3.16, 14.42], [-1.55, 6.32, 14.45], [-1.55, 1.93, 14.43], [-1.55, 4.38, 14.43], [-3.11, 0.0, 15.67], [-3.07, 3.17, 16.35], [-3.03, 0.0, 17.64], [-1.52, 3.16, 17.58], [-1.53, 5.06, 17.66], [-1.53, 1.26, 17.65], [-3.0, 3.15, 19.17], [-0.0, 0.0, 6.94], [-15.55, 3.16, 8.21], [-14.0, 0.0, 8.03], [-14.0, 1.96, 8.07], [-13.99, 4.36, 8.06], [-15.55, 0.0, 9.32], [-0.0, 3.16, 10.08], [-15.55, 0.0, 11.26], [-14.0, 3.16, 11.29], [-13.99, 5.1, 11.28], [-13.99, 1.22, 11.28], [0.0, 3.16, 12.51], [0.0, 0.0, 13.21], [-0.0, 3.16, 14.41], [-14.0, 6.32, 14.46], [-14.0, 1.94, 14.43], [-14.0, 4.38, 14.43], [-0.0, 0.0, 15.68], [-0.01, 3.17, 16.33], [-0.04, 0.01, 17.68], [-14.02, 3.16, 17.48], [-14.02, 5.1, 17.67], [-14.02, 1.23, 17.66], [-15.43, 3.16, 19.17], [-6.31, 3.14, 31.46], [-8.9, 1.56, 30.69], [-6.31, 1.57, 28.77], [-8.9, 6.31, 27.92], [-6.31, 3.15, 26.06], [-8.9, 1.57, 25.15], [-6.3, 1.54, 23.46], [-8.95, 6.31, 22.42], [-6.4, 3.15, 21.02], [-8.63, 1.51, 19.69], [-1.12, 3.14, 31.46], [-3.72, 1.56, 30.69], [-1.13, 1.57, 28.77], [-3.72, 6.31, 27.92], [-1.13, 3.15, 26.06], [-3.72, 1.57, 25.15], [-1.13, 1.56, 23.19], [-3.7, 6.31, 22.34], [-1.41, 3.12, 20.39], [-4.23, 1.63, 19.64], [-11.49, 3.14, 31.46], [-14.08, 1.56, 30.69], [-11.49, 1.57, 28.77], [-14.08, 6.31, 27.92], [-11.5, 3.15, 26.06], [-14.09, 1.57, 25.15], [-11.51, 1.57, 23.21], [-14.11, 6.31, 22.31], [-11.2, 3.15, 20.41], [-14.06, 1.65, 19.66], [-6.31, 6.3, 31.46], [-8.9, 4.72, 30.69], [-6.31, 4.73, 28.77], [-8.9, 3.15, 27.92], [-6.31, 6.31, 26.06], [-8.9, 4.73, 25.15], [-6.3, 4.76, 23.46], [-8.91, 3.15, 22.54], [-6.36, 6.31, 20.9], [-8.63, 4.8, 19.69], [-1.12, 6.3, 31.46], [-3.72, 4.72, 30.69], [-1.13, 4.73, 28.77], [-3.72, 3.15, 27.92], [-1.13, 6.31, 26.06], [-3.72, 4.73, 25.15], [-1.13, 4.73, 23.19], [-3.73, 3.15, 22.56], [-1.29, 6.29, 20.34], [-4.23, 4.68, 19.64], [-11.49, 6.3, 31.46], [-14.08, 4.72, 30.69], [-11.49, 4.73, 28.77], [-14.08, 3.15, 27.92], [-11.5, 6.31, 26.06], [-14.09, 4.73, 25.15], [-11.51, 4.73, 23.21], [-14.1, 3.15, 22.51], [-11.4, 6.31, 20.46], [-14.06, 4.67, 19.67]], "relaxed_positions_A": [[-12.45, 0.0, 6.94], [-12.44, 3.16, 8.21], [-10.89, 0.0, 8.03], [-10.88, 1.96, 8.07], [-10.88, 4.36, 8.06], [-12.44, 0.0, 9.32], [-12.44, 3.16, 10.08], [-12.44, 0.0, 11.26], [-10.89, 3.16, 11.29], [-10.88, 5.1, 11.28], [-10.88, 1.22, 11.28], [-12.44, 3.16, 12.51], [-12.44, 0.0, 13.21], [-12.44, 3.16, 14.41], [-10.89, -0.0, 14.45], [-10.88, 1.93, 14.45], [-10.88, 4.39, 14.45], [-12.45, -0.0, 15.67], [-12.46, 3.16, 16.33], [-12.45, -0.0, 17.68], [-10.96, 3.16, 17.57], [-10.95, 5.06, 17.66], [-10.95, 1.26, 17.66], [-12.66, 3.16, 19.17], [-9.34, 0.0, 6.94], [-9.33, 3.16, 8.21], [-7.78, 0.0, 8.03], [-7.77, 1.96, 8.07], [-7.77, 4.36, 8.06], [-9.33, 0.0, 9.32], [-9.33, 3.16, 10.08], [-9.33, 0.0, 11.26], [-7.78, 3.16, 11.29], [-7.77, 5.1, 11.28], [-7.77, 1.22, 11.28], [-9.33, 3.16, 12.51], [-9.33, 0.0, 13.21], [-9.33, 3.16, 14.45], [-7.76, 6.32, 14.48], [-7.78, 1.93, 14.45], [-7.78, 4.39, 14.45], [-9.31, -0.0, 15.65], [-9.34, 3.16, 16.42], [-9.45, -0.0, 17.61], [-7.74, 3.16, 17.54], [-7.83, 5.09, 17.76], [-7.83, 1.23, 17.76], [-9.55, 3.16, 19.2], [-6.22, 0.0, 6.94], [-6.22, 3.16, 8.21], [-4.67, 0.0, 8.03], [-4.66, 1.96, 8.07], [-4.66, 4.36, 8.06], [-6.22, 0.0, 9.32], [-6.22, 3.16, 10.08], [-6.22, 0.0, 11.26], [-4.67, 3.16, 11.29], [-4.66, 5.1, 11.28], [-4.66, 1.22, 11.28], [-6.22, 3.16, 12.51], [-6.22, 0.0, 13.21], [-6.22, 3.16, 14.42], [-4.67, 6.32, 14.48], [-4.66, 1.93, 14.45], [-4.66, 4.39, 14.45], [-6.22, -0.0, 15.73], [-6.21, 3.16, 16.37], [-6.24, -0.0, 17.77], [-4.62, 3.16, 17.49], [-4.64, 5.09, 17.68], [-4.64, 1.22, 17.68], [-5.82, 3.16, 19.22], [-3.11, 0.0, 6.94], [-3.11, 3.16, 8.21], [-1.56, 0.0, 8.03], [-1.55, 1.96, 8.07], [-1.55, 4.36, 8.06], [-3.11, 0.0, 9.32], [-3.11, 3.16, 10.08], [-3.11, 0.0, 11.26], [-1.56, 3.16, 11.29], [-1.55, 5.1, 11.28], [-1.55, 1.22, 11.28], [-3.11, 3.16, 12.51], [-3.11, 0.0, 13.21], [-3.1, 3.16, 14.42], [-1.55, 6.32, 14.45], [-1.55, 1.93, 14.42], [-1.55, 4.39, 14.42], [-3.11, -0.0, 15.66], [-3.08, 3.16, 16.33], [-3.05, -0.0, 17.63], [-1.53, 3.16, 17.56], [-1.54, 5.06, 17.67], [-1.54, 1.25, 17.67], [-3.04, 3.16, 19.16], [-0.0, 0.0, 6.94], [-15.55, 3.16, 8.21], [-14.0, 0.0, 8.03], [-14.0, 1.96, 8.07], [-13.99, 4.36, 8.06], [-15.55, 0.0, 9.32], [-0.0, 3.16, 10.08], [-15.55, 0.0, 11.26], [-14.0, 3.16, 11.29], [-13.99, 5.1, 11.28], [-13.99, 1.22, 11.28], [0.0, 3.16, 12.51], [0.0, 0.0, 13.21], [-0.0, 3.16, 14.41], [-14.0, 6.32, 14.47], [-14.0, 1.93, 14.43], [-14.0, 4.39, 14.43], [0.0, -0.0, 15.67], [-0.02, 3.16, 16.32], [-0.03, -0.0, 17.67], [-14.02, 3.16, 17.47], [-14.02, 5.09, 17.67], [-14.02, 1.23, 17.67], [-15.44, 3.16, 19.18], [-6.32, 3.15, 31.54], [-8.91, 1.57, 30.77], [-6.32, 1.57, 28.85], [-8.91, 6.31, 28.0], [-6.32, 3.15, 26.14], [-8.91, 1.57, 25.24], [-6.32, 1.54, 23.51], [-8.98, 6.31, 22.43], [-6.41, 3.16, 21.03], [-8.6, 1.51, 19.66], [-1.13, 3.15, 31.54], [-3.72, 1.57, 30.77], [-1.13, 1.57, 28.85], [-3.73, 6.31, 28.0], [-1.14, 3.15, 26.14], [-3.73, 1.57, 25.24], [-1.15, 1.56, 23.24], [-3.69, 6.31, 22.34], [-1.44, 3.16, 20.38], [-4.28, 1.63, 19.63], [-11.5, 3.15, 31.54], [-14.09, 1.57, 30.77], [-11.5, 1.57, 28.85], [-14.09, 6.31, 28.0], [-11.5, 3.15, 26.14], [-14.1, 1.57, 25.24], [-11.52, 1.57, 23.27], [-14.13, 6.31, 22.32], [-11.19, 3.16, 20.42], [-14.07, 1.65, 19.66], [-6.32, 6.31, 31.54], [-8.91, 4.73, 30.77], [-6.32, 4.73, 28.85], [-8.91, 3.15, 28.0], [-6.32, 6.31, 26.14], [-8.91, 4.73, 25.24], [-6.32, 4.77, 23.51], [-8.92, 3.15, 22.58], [-6.37, 6.32, 20.94], [-8.6, 4.8, 19.66], [-1.13, 6.31, 31.54], [-3.72, 4.73, 30.77], [-1.13, 4.73, 28.85], [-3.73, 3.15, 28.0], [-1.14, 6.31, 26.14], [-3.73, 4.73, 25.24], [-1.15, 4.74, 23.24], [-3.75, 3.15, 22.59], [-1.34, 6.32, 20.21], [-4.28, 4.68, 19.63], [-11.5, 6.31, 31.54], [-14.09, 4.73, 30.77], [-11.5, 4.73, 28.85], [-14.09, 3.15, 28.0], [-11.5, 6.31, 26.14], [-14.1, 4.73, 25.24], [-11.52, 4.74, 23.27], [-14.11, 3.15, 22.55], [-11.4, 6.32, 20.4], [-14.07, 4.66, 19.66]], "largest_force_eV_per_A": 0.034}, "run_times": ["structure search with the learned potential PET-MAD and D3 (180 atoms): 540 s on 16 vCPUs (AMD EPYC).", "r²SCAN+rVV10 relaxation of a slab in our DFT code, 3 runs (60 to 180 atoms): 84 to 485 s each on 16 vCPUs (AMD EPYC, Intel Xeon).", "r²SCAN+rVV10 single point of a slab in our DFT code, 3 runs (60 to 180 atoms): 39 to 320 s each on 16 vCPUs (AMD EPYC)."]}